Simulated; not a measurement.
{"formula": "Cs2SrGeBr6", "space_group": "Fm-3m", "property": "relaxed structure and formation energy", "method": {"name": "r²SCAN+rVV10", "program": "dft"}, "notes": ["A learned potential took the relaxation's first steps, and DFT finished it. No distortion of lower symmetry was looked for, except any that an order of spins or orbitals brings, so the crystal may be unstable against one.", "The hull is built from a list of measured and predicted phases of these elements, in the same method. Most of those were relaxed by a learned potential and then loosely by DFT, which in a few left the potential's cell as it was.", "Our list of phases has no other structure of this formula, so none was compared.", "The gap of a halide in r²SCAN+rVV10 is typically 25 to 35% too narrow, by our tests."], "values": {"formation_energy_eV_per_atom": -1.724, "energy_above_hull_meV_per_atom": 47, "cohesive_energy_eV_per_atom": 3.37, "band_gap_eV": 3.53, "gap_is_direct": true, "least_direct_gap_eV": 3.53, "density_g_per_cm3": 4.03, "volume_Å3_per_atom": 37.35, "magnetic_order": "none", "dimensions_of_bonding": 3, "is_polar": false, "nearest_neighbours_Å": {"Ge–Br": 2.76, "Sr–Br": 2.96, "Cs–Br": 4.04}, "neighbours": {"Cs": "12 Br at 4.04 Å [CsBr₁₂ cuboctahedron]", "Sr": "6 Br at 2.96 Å [SrBr₆ octahedron]", "Ge": "6 Br at 2.76 Å [GeBr₆ octahedron]", "Br": "1 Ge at 2.76 Å, 1 Sr at 2.96 Å and 4 Cs at 4.04 Å"}, "lowest_mixture_of_other_formulas": [{"formula": "CsGeBr3", "space_group": "R3m", "share_of_atoms": 0.5, "formation_energy_eV_per_atom": -1.239, "structure_is_from": "the Materials Project"}, {"formula": "CsSr2Br5", "space_group": "P2_1/c", "share_of_atoms": 0.4, "formation_energy_eV_per_atom": -2.363, "structure_is_by_analogy": true}, {"formula": "CsBr", "space_group": "Pm-3m", "share_of_atoms": 0.1, "formation_energy_eV_per_atom": -2.06, "structure_is_from": "the Materials Project"}], "energy_above_that_mixture_meV_per_atom": 47}, "structure": {"cell": {"a": 11.431}, "sites": [["Cs", "8c", 0.25, 0.25, 0.25], ["Sr", "4a", 0, 0, 0], ["Ge", "4b", 0.5, 0.5, 0.5], ["Br", "24e", 0.2586, 0, 0]], "relaxed_in": "r²SCAN+rVV10", "before_relaxation": {"source": "a calculated one from the Alexandria database", "space_group": "Fm-3m", "cell": {"a": 11.658}, "sites": [["Cs", "8c", 0.25, 0.25, 0.25], ["Sr", "4a", 0, 0, 0], ["Ge", "4b", 0.5, 0.5, 0.5], ["Br", "24e", 0.2587, 0, 0]]}}, "notes_on_the_results": {"notes": ["Through its 6 Br, Sr shares corners with 6 Ge. Through its 6 Br, Ge shares corners with 6 Sr. That count leaves out Cs.", "The formation energy is relative to bcc Cs, fcc Sr (ferromagnetic in r²SCAN+rVV10, unlike the real metal; the moments lower that metal by about 8 meV per Sr atom), diamond Ge and solid Br₂.", "No moments survive from a start with parallel spins.", "The band gap is direct, at L."], "on_the_method": {"known_error": "On compounds with a large volume per atom in our tests, it missed measured formation enthalpies by 0.06 eV per atom and volumes by 1.7% on average. Its competing phases and elements may have used any of our builds. Put on one zero, their energies agreed within 0.13 meV per atom in nine of ten, but about one magnetic run in fifty ended in another state."}}, "run_times": {"relaxation_and_ground_state": ["The learned potential PET-MAD, first guess at the structure, which DFT may not use (10 atoms): 12 s on 4 vCPUs (AMD EPYC).", "r²SCAN+rVV10 single point (10 atoms, 3×3×3 k-mesh, spin-polarised): 6 s on 4 vCPUs (AMD EPYC).", "r²SCAN+rVV10 relaxation (10 atoms, 3×3×3 k-mesh, 5 steps): 16 s on 4 vCPUs (Intel Xeon).", "r²SCAN+rVV10 relaxation (10 atoms, 5×5×5 k-mesh, 2 steps): 4 s on 16 vCPUs (AMD EPYC).", "r²SCAN+rVV10 single point with band energies, 2 runs (10 atoms, 3×3×3 k-mesh): 9 s (bands at 22 k-points) and 13 s (bands at 12 k-points) on 4 vCPUs.", "Together these used 4.8 vCPU-minutes."]}}